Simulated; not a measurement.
{"formula": "K4U3O10", "space_group": "Cmmm", "property": "effective masses", "method": {"name": "r²SCAN+U without spin–orbit coupling or phonons, as the bare bands' conductivity masses, averaged over each edge's carriers at 300 K", "program": "The DFT code and BoltzTraP2 26.3.1"}, "notes": ["A carrier's mass is the harmonic mean over directions.", "The distance to the next band is the least at one k-point, among the states within 0.1 eV of the edge.", "A density-of-states mass is that of one band with both spins which would hold as many carriers.", "The moments are held in their order, which a real crystal may have lost at 300 K. Another order, even of nearly the same energy, can halve or double a heavy mass.", "Values are capped at 50 mₑ. A heavier mass is only rough, and the interpolation's noise can make it far too light.", "These masses can depend strongly on the U, and with the same U two codes differed by a quarter in one of our tests. Real carriers in such a crystal may hop as small polarons, which are left out.", "In reality an actinide's 5f bands are much changed by spin–orbit coupling and by correlation, which are left out, so the figures for any edge that is made of them are only a rough guide.", "Coordinates of k are in the reciprocal axes of the conventional cell.", "The remaining notes are on the crystal's structure and ground state.", "The ground state's moments on uranium are the spins alone, without the orbital moments that spin–orbit coupling brings. The real moments on uranium, and their order, may be quite different, or they may vanish.", "In our tests on UO₂, CeO₂ and CeF₃, the gap in r²SCAN+U was about 1 to 3 eV too narrow (against the measured gaps in Chen and Kaltsoyannis, J. Phys. Chem. C 126, 11426, 2022; Lukens et al., Chemical Science, 2023; and Itoh et al., Journal of Luminescence, 2009).", "With spin–orbit coupling a gap in r²SCAN+U is usually too narrow, so it needn't be nearer the real one than the gap without.", "r²SCAN+U can choose the wrong magnetic order, or give one to a crystal that really has none.", "With a U, an order of the f orbitals can distort a crystal far more than it really does."], "caution": "Some of these results are doubtful; see the notes after them.", "structure": {"cell": {"a": 6.103, "b": 30.528, "c": 6.103}, "sites": [["K", "4i", 0, 0.2922, 0], ["K", "4i", 0, 0.4292, 0], ["K", "4j", 0, 0.0708, 0.5], ["K", "4j", 0, 0.2079, 0.5], ["U", "2a", 0, 0, 0], ["U", "2c", 0.5, 0, 0.5], ["U", "4i", 0, 0.1404, 0], ["U", "4j", 0, 0.359, 0.5], ["O", "4i", 0, 0.0715, 0], ["O", "4i", 0, 0.2043, 0], ["O", "4j", 0, 0.2947, 0.5], ["O", "4j", 0, 0.4303, 0.5], ["O", "8o", 0.2481, 0, 0.2481], ["O", "16r", 0.2451, 0.139, 0.2448]], "relaxed_in": "r²SCAN+U (U = 1 eV on uranium)", "starting_structure": "a calculated one from the Alexandria database"}, "values": {"electron_mass_mₑ": "over 50", "electron_masses_by_direction_mₑ": {"along a": "over 50", "along c": "over 50", "along b": "over 50"}, "electron_density_of_states_mass_mₑ": 27, "effective_density_of_conduction_states_at_300_K_per_cm3": 3.6e+21, "conduction_bottom_at": "zone-boundary point k = (0, 1, 0)", "distance_to_the_next_conduction_band_of_its_spin_eV": 0.0, "distance_to_the_conduction_bottom_of_the_other_spin_eV": 0.03, "hole_mass_mₑ": "over 50", "hole_masses_by_direction_mₑ": {"along c": "over 50", "along a": "over 50", "along b": "over 50"}, "hole_density_of_states_mass_mₑ": 24, "effective_density_of_valence_states_at_300_K_per_cm3": 2.9e+21, "valence_top_at": "zone-boundary point k = (0.5, 0.5, 0.5)", "distance_to_the_next_valence_band_of_its_spin_eV": 0.0, "distance_to_the_valence_top_of_the_other_spin_eV": 0.47}, "ground_state": {"method": "r²SCAN+U", "program": "dft", "energy_above_hull_meV_per_atom": 20, "magnetic_order": "ferrimagnetic"}, "notes_on_the_results": {"notes": ["Electrons, whose edge lies at the zone-boundary point k = (0, 1, 0): 1500 mₑ along a, 1500 along c and over 100000 along b, with a harmonic mean of 2200. Their density-of-states mass, that of one band with both spins which would hold as many carriers as all their valleys do, is 27.5 mₑ. Two bands of one spin meet at the edge, to within 5 meV. The other spin's edge lies about 0.03 eV higher.", "Holes, whose edge lies at the zone-boundary point k = (0.5, 0.5, 0.5): 1400 mₑ along c, 1400 along a and over 100000 along b, with a harmonic mean of 2100. Their density-of-states mass, that of one band with both spins which would hold as many carriers as all their valleys do, is 23.6 mₑ. Two bands of one spin meet at the edge, to within 5 meV. The other spin's edge lies about 0.47 eV lower.", "The gap of these bands, 1.33 eV, is well under HSE06's, 2.75, so their edges may be other states than the real ones, or have other shapes.", "The remaining notes are on the crystal's structure and ground state.", "The crystal's structure is within 0.1 Å of space group I4/mmm.", "The crystal's relaxation began in space group I4/mmm with 17 atoms in the primitive cell, and didn't keep that symmetry.", "Against the structure on which the magnetic orders were first compared, the lowest one's relaxation shifts atoms by up to 0.04 Å.", "The ground state's band edges weren't searched for again with spin–orbit coupling, so its gap with that may be too wide."], "on_the_method": {"known_error": "We have no test on magnets or on bands as narrow as its electrons' and holes', whose masses depend strongly on the functional and the U, and whose real carriers often hop as small polarons."}}, "run_times": {"this_property": ["r²SCAN+U single point with band energies, 4 runs (34 atoms, 72 k-points, spin-polarised): from 2.0 min (bands at 27 k-points) to 7.0 min (bands at 320 k-points) on 16 vCPUs, summing to 16 min.", "BoltzTraP2, band interpolation and Boltzmann transport (34 atoms, 16 bands, 27 irreducible k-points): 3 s on 4 vCPUs (AMD EPYC).", "Together these used 4.1 vCPU-hours."]}}